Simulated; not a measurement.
{"material": "amorphous TiO₂", "defect": "Au in place of Ti", "method": "These results are calculated by density functional theory, in the hybrid HSE06 unless a key names another functional. The film is modelled by 6 periodic cells, with no surface, which were chosen from 8 for a low energy and a wide gap. First the learned potential PET-MAD-S 1.6 quenched them from the melt at about 50 K/ps, with springs to keep hot anions from pairing. r²SCAN then aged each by keeping whichever of over 100 local disturbances lowered it, and r²SCAN+rVV10 relaxed it to zero stress. Plain r²SCAN then relaxed its atoms once more. Each site is a random Ti atom of a cell. The film only relaxes about the defect, and isn't melted or annealed with it, so an impurity that was there during growth may be bonded otherwise. Our plane-wave PAW DFT code relaxed each charge at fixed volume and spin, first in r²SCAN (500 eV) from distorted starts and from the neighbouring charges' structures, and then in HSE06 (450 eV) from the best of those, at Γ. Spin–orbit coupling and zero-point motion are left out. Charged cells have Kumagai and Oba's correction, and vertical levels that of Gake et al., both in our own code, with the film's dielectric constants from perturbation theory in r²SCAN, at Γ in one to three of its cells.", "known_error": "In our tests, mostly on vacancies, H and main-group guests in oxides and nitrides, a site's thermodynamic level in HSE06 moved by 0.05 eV in VASP at the same structures (root mean square), by 0.2 in a cell four times as large, and by 0.2 with 60% more starts, which moved a mean of six sites by 0.1. Most hardly moved, and a few by 1 eV or more. Those starts moved HSE06's vertical levels by 0.4 eV, and formation energies in both HSE06 and r²SCAN by 0.2, apart from two sites in Si₃N₄. Where we compared them, HSE06's gaps of such cells lay from about 1.5 eV under measured ones (SiO₂ and AlN) to about 1 over (Nb₂O₅), so whether a level near an edge is in a real film's gap isn't settled.", "check_against_measurements": "In HSE06, eleven vertical levels in amorphous oxides were 0.9 eV from measured absorption, photoemission and detrapping energies (root mean square), which misses our bar of 0.6, though an absorption also has the attraction that these leave out. The error in a change was 1.2 eV, against 2.1 for predicting none. HSE06's thermodynamic levels in two silicate glasses failed against redox potentials in melts: under 80% of pairs were in order, and changes were worse than predicting none. A melt compensates each charge and these cells don't, and the errors follow the defect's charge, by about 1 eV for each unit.", "definitions": "A level is the Fermi level at which two relaxed charges are equal in energy, whatever barrier lies between them. A vertical level keeps the atoms of its first charge, and has no attraction between electron and hole. Each method's edges are its own highest filled and lowest empty levels of the same cell with nothing added. They can be tail states, and they and the film's own traps can lie on the miscoordinated atoms that a fast quench leaves. U is the level at which a charge gains an electron less that at which it loses one. It is given only at sites where every carrier is on or beside the defect, and the spin on the Au changes in both steps with no bond between anions made or broken, so its mean needn't be the difference of the mean levels. A carrier counts as spread if under about half of it lies in a sphere of 15 atoms' volume. So small a cell can't hold a shallow, hydrogen-like state. A state with no unpaired electron is spin-restricted. Each method has its own state of each charge, which is the lowest that it found, except that one with a spread carrier has to be 0.7 eV lower to count, and one with a carrier trapped elsewhere 0.5 eV. Charges that weren't tried can be lower, as the film itself can trap further carriers. A bond is any contact within 0.45 Å of the covalent radii's sum that no third atom bridges at over 80°. Formation energies have the Fermi level at the method's own valence edge, and exchange atoms with fcc Au and ω-Ti. They leave out what the glass itself gained, where undoing the defect shows a gain. If the Au held all the change, its formal valence would be the charge plus 4. An atom's spin or share is that in its Voronoi cell.", "charges_tried": ["0", "−1", "−2", "−3"], "site": "4 of 6", "place_angstrom": [5.74, 2.72, 0.76], "bonds_of_the_Ti_that_was_there_in_r2scan": "O at 1.82, O at 1.87, O at 1.89, O at 2.04, O at 2.08, O at 2.24 Å", "the_host_cells_atoms_by_number_of_bonds_in_r2scan": {"O": {"2": 16, "3": 46, "4": 10}, "Ti": {"4": 2, "5": 7, "6": 22, "7": 5}}, "structure_before_relaxing_made_from_the_r2scan_host": {"lattice_angstrom": [[10.589, 0.21, 0.247], [0.209, 10.843, 0.093], [0.248, 0.098, 10.787]], "positions_angstrom": {"O1": [4.36, 4.48, 0.69], "O2": [4.4, 3.55, 3.91], "O3": [6.6, 5.68, 9.8], "O4": [8.26, 1.69, 6.59], "O5": [0.23, 1.23, 9.55], "O6": [7.53, 3.65, 0.26], "O7": [5.27, 7.75, 9.95], "O8": [6.3, 8.4, 4.4], "O9": [2.71, 1.0, 9.96], "O10": [9.65, 1.86, 1.42], "O11": [5.15, 6.38, 3.42], "O12": [9.17, 4.1, 5.79], "O13": [9.73, 1.47, 4.36], "O14": [2.16, 7.64, 7.29], "O15": [6.7, 1.44, 4.33], "O16": [5.92, 8.26, 1.43], "O17": [1.65, 4.91, 0.65], "O18": [1.21, 3.0, 5.16], "O19": [9.97, 8.36, 7.82], "O20": [5.02, 11.01, 8.32], "O21": [1.53, 2.36, 2.55], "O22": [9.52, 4.67, 0.93], "O23": [6.15, 6.33, 6.13], "O24": [5.36, 10.74, 5.59], "O25": [3.48, 8.51, 4.7], "O26": [8.58, 3.46, 3.26], "O27": [1.55, 10.95, 1.4], "O28": [8.72, 2.81, 9.04], "O29": [8.7, 8.13, 2.75], "O30": [2.65, 4.91, 3.05], "O31": [4.94, 8.17, 7.07], "O32": [1.84, 6.01, 9.26], "O33": [10.25, 10.26, 3.14], "O34": [4.23, 5.68, 8.46], "O35": [10.91, 2.48, 7.53], "O36": [5.1, 2.55, 6.89], "O37": [10.17, 9.68, 0.49], "O38": [9.34, 7.13, 9.93], "O39": [0.26, 6.91, 0.8], "O40": [6.67, 3.71, 5.25], "O41": [6.74, 1.2, 0.63], "O42": [2.88, 9.31, 10.65], "O43": [2.73, 1.71, 7.47], "O44": [11.11, 8.79, 5.41], "O45": [5.82, 2.89, 9.52], "O46": [7.45, 5.16, 7.65], "O47": [3.3, 1.69, 4.91], "O48": [8.9, 10.67, 8.82], "O49": [8.42, 9.99, 5.31], "O50": [7.3, 6.3, 1.31], "O51": [4.2, 1.84, 1.37], "O52": [4.95, 10.31, 0.23], "O53": [2.67, 10.22, 6.71], "O54": [0.58, 3.67, 9.79], "O55": [10.02, 5.3, 8.28], "O56": [1.89, 4.13, 7.5], "O57": [6.98, 10.3, 2.7], "O58": [10.8, 6.26, 3.55], "O59": [3.26, 3.32, 9.47], "O60": [7.68, 5.84, 3.73], "O61": [0.97, 5.72, 5.89], "O62": [1.43, 8.18, 2.59], "O63": [10.82, 11.07, 6.74], "O64": [1.62, 10.93, 4.31], "O65": [6.15, 3.85, 2.23], "O66": [8.93, 6.74, 6.02], "O67": [0.88, 9.55, 8.85], "O68": [3.35, 6.85, 1.35], "O69": [7.35, 7.69, 8.48], "O70": [3.64, 5.91, 5.79], "O71": [7.95, 9.17, 10.67], "O72": [3.68, 9.83, 2.31], "Ti73": [6.67, 10.25, 0.93], "Ti74": [4.72, 7.19, 5.14], "Ti75": [4.5, 4.93, 2.55], "Ti76": [3.33, 4.97, 10.17], "Ti77": [9.33, 1.34, 7.91], "Ti78": [10.54, 7.0, 5.12], "Ti79": [0.19, 1.1, 2.45], "Ti80": [3.29, 0.39, 0.86], "Ti81": [7.06, 7.41, 10.6], "Ti82": [7.59, 5.26, 5.56], "Ti83": [10.26, 8.7, 2.05], "Ti84": [9.67, 3.01, 10.75], "Ti85": [5.87, 6.61, 8.03], "Ti86": [2.47, 3.14, 3.86], "Ti87": [4.48, 9.92, 6.96], "Ti88": [1.69, 1.22, 5.97], "Ti89": [2.62, 5.83, 7.33], "Ti90": [1.63, 6.22, 1.99], "Ti91": [8.24, 2.57, 4.84], "Ti92": [4.11, 8.37, 0.59], "Ti93": [1.15, 9.03, 7.07], "Ti94": [7.24, 4.03, 9.18], "Ti95": [2.43, 9.41, 3.56], "Ti96": [8.95, 6.79, 8.0], "Ti97": [1.48, 10.5, 10.35], "Ti98": [6.82, 10.24, 4.49], "Ti99": [10.8, 4.31, 6.84], "Ti100": [9.6, 9.2, 9.55], "Ti101": [10.9, 5.87, 10.48], "Ti102": [1.59, 2.42, 8.87], "Ti103": [5.2, 2.29, 5.07], "Ti104": [4.44, 1.93, 8.4], "Ti105": [7.01, 7.44, 2.92], "Ti106": [10.11, 10.49, 5.02], "Ti107": [7.96, 4.62, 2.05], "Au108": [5.74, 2.72, 0.76]}}, "gap_in_hse06_ev": 4.23, "gap_in_r2scan_ev": 2.96, "levels": [{"charges": "0/−1", "above_valence_edge_in_hse06_ev": 1.12, "below_conduction_edge_in_hse06_ev": 3.12, "above_valence_edge_in_r2scan_ev": 0.49, "notes_on_hse06": ["Here the spin changes on the atoms beside the Au, and hardly on the Au itself."]}, {"charges": "−1/−2", "above_valence_edge_in_hse06_ev": 3.11, "below_conduction_edge_in_hse06_ev": 1.13, "above_valence_edge_in_r2scan_ev": 2.37}, {"charges": "−2/−3", "above_valence_edge_in_hse06_ev": 2.4, "below_conduction_edge_in_hse06_ev": 1.83, "above_valence_edge_in_r2scan_ev": 1.59}, {"charges": "−1/−3", "above_valence_edge_in_hse06_ev": 2.76, "below_conduction_edge_in_hse06_ev": 1.48, "above_valence_edge_in_r2scan_ev": 1.98}], "vertical_levels": [{"from_charge": "0", "to_charge": "−1", "above_valence_edge_in_hse06_ev": 2.18, "below_conduction_edge_in_hse06_ev": 2.06}, {"from_charge": "−1", "to_charge": "0", "above_valence_edge_in_hse06_ev": 0.17, "below_conduction_edge_in_hse06_ev": 4.07}, {"from_charge": "−1", "to_charge": "−2", "above_valence_edge_in_hse06_ev": 4.24, "below_conduction_edge_in_hse06_ev": 0.0, "notes_on_hse06": ["Here it lies within the conduction band."]}, {"from_charge": "−2", "to_charge": "−1", "above_valence_edge_in_hse06_ev": 1.8, "below_conduction_edge_in_hse06_ev": 2.43}, {"from_charge": "−2", "to_charge": "−3", "above_valence_edge_in_hse06_ev": 4.26, "below_conduction_edge_in_hse06_ev": -0.03, "notes_on_hse06": ["Here it lies within the conduction band."]}, {"from_charge": "−3", "to_charge": "−2", "above_valence_edge_in_hse06_ev": 0.73, "below_conduction_edge_in_hse06_ev": 3.5}], "u_by_charge_in_hse06_ev": {"−2": -0.7}, "states_in_hse06": [{"charge": "0", "unpaired_electrons": 1, "carriers": "on or beside the defect", "lowest_of_the_charges_tried_at_fermi_levels": "below 1.12 eV", "formation_energy_in_r2scan_ev": 10.56, "bonds_of_the_added_Au": "O at 1.92, O at 1.96, O at 1.96, O at 1.98 Å", "atoms_with_most_spin": [{"atom": "O65", "spin": 0.78, "from_the_added_atom_angstrom": 2.0, "bonds": "Au at 1.96, Ti at 2.07, Ti at 2.19 Å"}], "other_minima": [{"uncorrected_energy_over_this_in_hse06_ev": 0.35, "unpaired_electrons": 1}], "unpaired_electrons_tried_in_either_method": [1, 3], "starts": {"HSE06": 3, "r²SCAN": 10}, "largest_force_ev_per_angstrom": 0.019, "relaxed_positions_of_atoms_that_moved_over_0.15_angstrom": {"O1": [4.24, 4.8, 0.66], "O2": [4.37, 3.64, 3.75], "O6": [7.64, 3.5, 0.45], "O7": [5.16, 7.64, 10.08], "O24": [5.3, 10.56, 5.53], "O26": [8.38, 3.37, 3.2], "O29": [8.6, 8.22, 2.67], "O30": [2.49, 4.96, 3.1], "O36": [4.96, 2.63, 6.71], "O38": [9.52, 7.08, 9.86], "O41": [6.72, 0.93, 0.13], "O42": [2.79, 9.18, 10.71], "O45": [5.94, 2.93, 9.06], "O51": [4.36, 1.64, 1.56], "O52": [4.86, 10.17, 0.24], "O57": [6.85, 10.44, 2.63], "O65": [5.99, 4.14, 2.12], "O68": [3.32, 6.92, 1.7], "Ti75": [4.25, 5.19, 2.48], "Ti81": [6.92, 7.34, 10.61], "Ti103": [5.16, 2.44, 4.95], "Ti104": [4.51, 1.98, 8.27], "Ti107": [8.11, 4.68, 2.07], "Au108": [6.1, 2.46, 1.1]}}, {"charge": "−1", "unpaired_electrons": 0, "carriers": "on or beside the defect", "lowest_of_the_charges_tried_at_fermi_levels": "above 1.12 eV and below 2.76 eV", "formation_energy_in_r2scan_ev": 11.06, "correction_included_in_hse06_ev": -0.05, "bonds_of_the_added_Au": "O at 1.94, O at 1.95, O at 1.99, O at 2.00 Å", "unpaired_electrons_tried_in_either_method": [0, 2], "starts": {"HSE06": 1, "r²SCAN": 12}, "largest_force_ev_per_angstrom": 0.009, "relaxed_positions_of_atoms_that_moved_over_0.15_angstrom": {"O1": [4.18, 4.74, 0.62], "O6": [7.61, 3.46, 0.42], "O36": [4.97, 2.6, 6.68], "O38": [9.5, 7.11, 9.86], "O41": [6.7, 0.92, 0.1], "O42": [2.8, 9.16, 10.69], "O45": [5.94, 2.94, 9.02], "O51": [4.34, 1.64, 1.58], "O52": [4.86, 10.17, 0.22], "O57": [6.88, 10.42, 2.61], "O59": [3.34, 3.19, 9.43], "O65": [6.07, 4.17, 2.15], "O68": [3.34, 6.91, 1.62], "Ti75": [4.39, 5.07, 2.47], "Ti103": [5.16, 2.36, 4.93], "Ti104": [4.5, 1.97, 8.25], "Au108": [6.09, 2.47, 1.1]}}, {"charge": "−2", "unpaired_electrons": 1, "carriers": "on or beside the defect", "formation_energy_in_r2scan_ev": 13.43, "correction_included_in_hse06_ev": -0.01, "bonds_of_the_added_Au": "O at 2.08, O at 2.11, O at 2.12, O at 2.14 Å", "atoms_with_most_spin": [{"atom": "Au108", "spin": 0.52}, {"atom": "O6", "spin": 0.11, "from_the_added_atom_angstrom": 2.1, "bonds": "Ti at 2.00, Ti at 2.01, Ti at 2.06, Au at 2.12 Å"}], "other_minima": [{"uncorrected_energy_over_this_in_hse06_ev": 0.08, "unpaired_electrons": 1}], "unpaired_electrons_tried_in_either_method": [1], "starts": {"HSE06": 2, "r²SCAN": 12}, "largest_force_ev_per_angstrom": 0.018, "relaxed_positions_of_atoms_that_moved_over_0.15_angstrom": {"O1": [4.2, 4.75, 0.64], "O6": [7.63, 3.56, 0.35], "O36": [4.97, 2.6, 6.7], "O38": [9.52, 7.08, 9.86], "O41": [6.95, 0.86, 0.12], "O45": [5.93, 2.9, 9.06], "O50": [7.49, 6.38, 1.31], "O51": [4.11, 1.68, 1.62], "O57": [6.86, 10.41, 2.65], "O65": [6.11, 4.27, 2.22], "O68": [3.34, 6.93, 1.61], "Ti75": [4.45, 5.06, 2.49], "Au108": [6.03, 2.42, 1.15]}}, {"charge": "−3", "unpaired_electrons": 0, "carriers": "on or beside the defect", "lowest_of_the_charges_tried_at_fermi_levels": "above 2.76 eV", "formation_energy_in_r2scan_ev": 15.02, "correction_included_in_hse06_ev": -0.01, "bonds_of_the_added_Au": "O at 2.07, O at 2.08 Å", "unpaired_electrons_tried_in_either_method": [0, 2], "starts": {"HSE06": 1, "r²SCAN": 15}, "largest_force_ev_per_angstrom": 0.026, "relaxed_positions_of_atoms_that_moved_over_0.15_angstrom": {"O1": [4.23, 4.81, 0.69], "O7": [5.11, 7.74, 10.1], "O10": [9.47, 1.8, 1.28], "O16": [5.83, 8.16, 1.51], "O18": [1.36, 2.91, 5.09], "O21": [1.04, 2.51, 2.59], "O27": [1.43, 11.07, 1.36], "O30": [2.62, 4.74, 3.01], "O38": [9.55, 7.03, 9.82], "O41": [6.93, 0.97, 0.32], "O42": [2.74, 9.28, 10.72], "O45": [5.86, 2.87, 9.2], "O51": [3.42, 1.91, 2.0], "O52": [4.81, 10.23, 0.41], "O55": [10.1, 5.31, 7.97], "O58": [10.69, 5.94, 3.52], "O61": [1.06, 5.75, 5.7], "O62": [1.15, 7.91, 2.99], "O65": [6.14, 4.13, 2.25], "O68": [3.14, 7.01, 1.62], "O72": [3.37, 9.75, 2.36], "Ti78": [10.61, 7.0, 4.93], "Ti79": [-0.04, 1.14, 2.37], "Ti80": [3.14, 0.43, 0.99], "Ti81": [6.86, 7.39, 10.64], "Ti86": [2.52, 2.91, 3.6], "Ti90": [1.57, 6.07, 2.08], "Ti92": [3.96, 8.39, 0.75], "Ti95": [2.27, 9.3, 3.73], "Ti99": [10.91, 4.33, 6.64], "Au108": [5.38, 1.94, 1.28]}}]}